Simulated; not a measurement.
{"formula": "MgTiIr4Zn2", "space_group": "P4/mmm", "property": "orbital make-up of the electronic states", "method": {"name": "r²SCAN, with Löwdin's projections of the states", "program": "our DFT code", "known_error": "In our tests on 61 crystals, our DFT code and VASP agreed within 0.05 eV on a centre and 1 point on a share nine times in ten, but another choice of orbitals often changes a share by 10 to 60% of itself, and typically moves a centre by 0.1 eV, or by 0.3 for an early metal's d and 0.7 for a metal's p."}, "notes": ["Our DFT code projects the states on free atoms' orbitals, made orthogonal by Löwdin's method, and our own script averages over energy, so counts and shares are approximate.", "A shell's centre is the mean energy of the middle 80% of its filled states, over all its element's atoms, and its marks are the means around their 10% and 90% points. Its count includes its share of the bonds, so a formally empty shell has one too.", "In our tests against measurement (in arXiv:1505.05245 and arXiv:2007.11150), r²SCAN put the d states of Zn and Cd 1.6 to 3.2 eV too high.", "Energies are from the Fermi level, and states are counted down to −12 eV, or −17 for Ti 3d and Zn 3d. A shell may have gaps between its marks, so its centre is a mean and needn't be a level. Weight in a distant band can pull a mark far out, and the centre too.", "Densities of states are of both spins, and are converged to about 5%, except beside narrow peaks and in dips. Those at the Fermi level are averaged over about 0.1 eV, so beside a steep edge they take in its tail.", "The rest of the states lies in shells that aren't named, such as most elements' outer s, or in no orbital, as between the atoms. Most metals' empty p shells aren't projected on, so their neighbours' counts and shares take in part of that weight.", "These states are calculated without spin–orbit coupling, which would split Ir 5d."], "values": {"filled_shells": {"Ti 3d": {"electrons_per_atom": 2.8, "centre_eV": -2.68, "lower_mark_eV": -5.3, "upper_mark_eV": -0.7}, "Ir 5d": {"electrons_per_atom": 8.3, "centre_eV": -2.49, "lower_mark_eV": -5.0, "upper_mark_eV": -0.7}, "Zn 3d": {"electrons_per_atom": 10.0, "centre_eV": -6.8, "lower_mark_eV": -7.0, "upper_mark_eV": -5.6}}, "states_at_the_fermi_level_per_eV_per_atom": 0.34, "mean_states_per_eV_per_atom_in_ranges_from_the_fermi_level": {"−1.5 to 0 eV": 1.02, "−0.3 to 0 eV": 0.43, "0 to 0.3 eV": 0.28, "0 to 1.5 eV": 0.19}, "shares_at_the_fermi_level_percent": {"Ir 5d": 55, "Ti 3d": 13, "Zn 3d": 1, "the rest": 30}, "states_at_the_fermi_level_per_eV_per_atom_of_its_element": {"Ti 3d": 0.36, "Ir 5d": 0.37, "Zn 3d": 0.018}}, "structure": {"cell": {"a": 4.298, "c": 6.083}, "sites": [["Mg", "1a", 0, 0, 0], ["Ti", "1d", 0.5, 0.5, 0.5], ["Ir", "4i", 0, 0.5, 0.2527], ["Zn", "1b", 0, 0, 0.5], ["Zn", "1c", 0.5, 0.5, 0]], "relaxed_in": "r²SCAN", "starting_structure": "a calculated one from the Open Quantum Materials Database"}, "ground_state": {"method": "r²SCAN", "program": "our DFT code", "energy_above_hull_meV_per_atom": 31, "magnetic_order": "none"}, "notes_on_the_results": {"notes": ["Within 1.5 eV of the Fermi level the density of states, per eV and atom and averaged over about 0.1 eV, is highest (1.48) at −1.40 eV. Within 1.5 eV of the Fermi level it is lowest (0.11) at +1.10 eV."]}, "run_times": {"this_property": ["Our DFT code, r²SCAN single point with density of states (8 atoms, 384 k-points, 2,475-point k-mesh for the density of states): 81 s on 4 vCPUs (Intel Xeon)."]}}